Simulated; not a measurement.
{"formula": "Cs3NpO4(OH)2·3H2O", "space_group": "C2/c", "property": "orbital make-up of the electronic states", "method": {"name": "r²SCAN, with Löwdin's projections of the states", "program": "our DFT code", "known_error": "In our tests on 61 crystals, our DFT code and VASP agreed within 0.05 eV on a centre and 1 point on a share nine times in ten, but another choice of orbitals often changes a share by 10 to 60% of itself, and typically moves a centre by 0.1 eV, or by 0.3 for an early metal's d and 0.7 for a metal's p."}, "notes": ["Our DFT code projects the states on free atoms' orbitals, made orthogonal by Löwdin's method, and our own script averages over energy, so counts and shares are approximate.", "A shell's centre is the mean energy of the middle 80% of its filled states, over all its element's atoms, and its marks are the means around their 10% and 90% points. Its count includes its share of the bonds, so a formally empty shell has one too.", "What a shell has below the lowest energy that is counted, as in the 2s bands of N, O and F, is left out, so its count can be short.", "Energies are from the valence-band top, and states are counted down to −12 eV, or −17 for Cs 5p. A shell may have gaps between its marks, so its centre is a mean and needn't be a level. Weight in a distant band can pull a mark far out, and the centre too.", "In reality the 5f states of Np are much changed by spin–orbit coupling and by correlation, which are left out, so their figures are only a rough guide.", "The shares of the highest filled and the lowest empty state are means over any states that are degenerate with them. Those within 0.3 eV can differ, since a flatter band nearby can outweigh that state.", "The rest of the states lies in shells that aren't named, such as most elements' outer s, or in no orbital, as between the atoms. Most metals' empty p shells aren't projected on, so their neighbours' counts and shares take in part of that weight.", "The empty d shell of Cs isn't projected on, so the other atoms' shares take in part of that weight.", "The d shell of Np is wide enough to take in part of the neighbours' states, so its weight in the filled states can be too high.", "These states are calculated without spin–orbit coupling, which would split Cs 5p.", "The remaining notes are on the crystal's structure and ground state.", "Where empty 5f levels set the gap, that in r²SCAN can be far narrower than a hybrid functional's, and we haven't tested it against measurement.", "With spin–orbit coupling a gap in r²SCAN is usually too narrow, so it needn't be nearer the real one than the gap without."], "structure": {"cell": {"a": 12.582, "b": 11.5, "c": 8.035, "beta": 92.24}, "sites": [["Cs", "4e", 0, 0.0633, 0.25], ["Cs", "8f", 0.1993, 0.4089, 0.4539], ["Np", "4c", 0.25, 0.25, 0], ["O", "4e", 0, 0.5193, 0.25], ["O", "8f", 0.0715, 0.1839, 0.5817], ["O", "8f", 0.0784, 0.3436, 0.9929], ["O", "8f", 0.186, 0.1238, 0.8817], ["O", "8f", 0.2215, 0.1797, 0.2037], ["H", "8f", 0.0139, 0.2424, 0.5647], ["H", "8f", 0.0303, 0.4275, 0.838], ["H", "8f", 0.0592, 0.385, 0.0921], ["H", "8f", 0.097, 0.186, 0.6975]], "relaxed_in": "r²SCAN", "starting_structure": "a calculated one from the Materials Project"}, "values": {"filled_shells": {"Cs 5p": {"electrons_per_atom": 5.9, "centre_eV": -6.54, "lower_mark_eV": -7.0, "upper_mark_eV": -5.7}, "Np 6d": {"electrons_per_atom": 1.8, "centre_eV": -2.9, "lower_mark_eV": -5.3, "upper_mark_eV": -2.1}, "Np 5f": {"electrons_per_atom": 3.6, "centre_eV": -1.5, "lower_mark_eV": -2.6, "upper_mark_eV": -0.1}, "O 2p": {"electrons_per_atom": 4.8, "centre_eV": -2.47, "lower_mark_eV": -6.4, "upper_mark_eV": -0.5}, "H 1s": {"electrons_per_atom": 0.4, "centre_eV": -6.59, "lower_mark_eV": -7.8, "upper_mark_eV": -3.8}}, "shares_within_0.3_eV_of_the_valence_band_top_percent": {"O 2p": 71, "Np 5f": 21, "the rest": 7}, "shares_within_0.3_eV_of_the_conduction_band_bottom_percent": {"Np 5f": 100}, "shares_of_the_highest_filled_state_percent": {"O 2p": 64, "Np 5f": 27, "the rest": 9}, "shares_of_the_lowest_empty_state_percent": {"Np 5f": 100}}, "ground_state": {"method": "r²SCAN", "program": "our DFT code", "energy_above_hull_meV_per_atom": 0, "magnetic_order": "none"}, "notes_on_the_results": {"notes": ["The highest energy at which Cs 5p holds most of the states is −5.97 eV, and the next band begins 0.20 eV above that."]}, "run_times": {"this_property": ["Our DFT code, r²SCAN single point with density of states (42 atoms, 3×3×3 k-mesh, 7×7×7 k-mesh for the density of states): 80 s on 16 vCPUs (AMD EPYC)."]}}